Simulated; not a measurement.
{"formula": "SrS", "space_group": "Fm-3m", "property": "relaxed structure and ground state", "method": {"name": "LDA", "program": "dft", "in_general": "The crystal is relaxed with density functional theory in a plane-wave PAW code, using LDA, the local density approximation, with spin. DFT starts from a learned potential's guess (PET-MAD or PET-OMat) where that lies near the starting structure, and from the starting structure too where the guess goes far. A few collinear magnetic orders are tried wherever a moment survives, and the relaxation keeps the starting symmetry unless such an order lowers it. All this is at 0 K, for perfectly ordered crystals, without zero-point energy, spin–orbit coupling, a Hubbard U or long-range dispersion forces.", "caveats": ["Its PAW files were made for PBE, and in tests two programs' LDA formation energies typically differed by 0.01 eV per atom, and by 0.02 in oxides."]}, "values": {"volume_Å3_per_atom": 25.73, "density_g_per_cm3": 3.86, "formation_energy_eV_per_atom": -2.27, "band_gap_eV": 2.14, "least_direct_gap_eV": 2.61, "magnetic_order": "none"}, "structure": {"cell": {"a": 5.904}, "sites": [["Sr", "4a", 0, 0, 0], ["S", "4b", 0.5, 0.5, 0.5]], "relaxed_in": "LDA", "starting_structure": "a measured one from the Crystallography Open Database", "before_relaxation": {"space_group": "Fm-3m", "cell": {"a": 6.019}, "sites": [["Sr", "4a", 0, 0, 0], ["S", "4b", 0.5, 0.5, 0.5]]}}, "measured": ["Measured at an unlisted temperature: a = 6.019 Å (Rutt et al., Chemical Communications, 2006; COD 7101265). The relaxed volume is 5.6% smaller."], "notes_on_the_results": {"notes": ["Relaxed SrS: space group Fm-3m, 2 atoms in the primitive cell, 25.73 Å³ per atom, 3.86 g/cm³", "Neighbours: Sr has 6 S at 2.95 Å [SrS₆ octahedron]. S has 6 Sr at 2.95 Å.", "Formation energy: −2.270 eV per atom, from fcc Sr (space group Fm-3m) and orthorhombic S₈ (space group Fddd).", "Magnetism: no moments survive from a start with parallel spins.", "Band gap (LDA): 2.14 eV, indirect, from Γ to X. The least direct gap is 2.61 eV, at X."]}, "run_times": {"this_calculation": ["LDA single point, 2 runs (2 atoms): 1 s (6×6×6 k-mesh, spin-polarised) and 1 s (9×9×9 k-mesh) on 4 vCPUs (Intel Xeon).", "LDA relaxation (2 atoms, 6×6×6 k-mesh, 5 steps): 2 s on 4 vCPUs (Intel Xeon).", "LDA single point with band energies, 2 runs (2 atoms, 6×6×6 k-mesh): 1 s (bands at 46 k-points) and 1 s (bands at 6 k-points) on 4 vCPUs (Intel Xeon).", "Together these used 24 vCPU-seconds."]}}